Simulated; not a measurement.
{"formula": "Li4FePo3O12", "space_group": "P2", "property": "electric field gradients and quadrupole couplings", "method": {"name": "r²SCAN", "program": "dft", "known_error": "In our tests on 74 crystals, none a known magnet or with a U, 83 quadrupole couplings lay typically 10% from the measured ones, but small ones can be far off, and in four salts with nearly degenerate d orbitals Fe's Mössbauer splittings were mostly 1.6 to 3 times too large."}, "notes": ["The gradients are for atoms at rest. Vzz is the tensor's principal value of largest size. A coupling is the size of eQVzz/h, for the isotope's tabulated quadrupole moment Q (Stone, IAEA, INDC(NDS)-0833, 2021). A site's number counts its element's sites in the structure's order.", "Spin–orbit coupling is left out, which can move the gradients at and beside Po. In our tests it moved some heavy elements' by next to nothing, and Bi's in Bi₂Se₃ by over half.", "We haven't compared a gradient at Po1, Po2 and Po3 with measurement, so the known error doesn't cover it.", "The gradients are those of the magnetic state, whose order, uneven filling of the orbitals or slight distortion can give a site a gradient or an asymmetry that the structure's symmetry forbids. Where it makes a site's atoms differ, the largest is given. An NQR line leaves out the hyperfine field of that order, which would split it.", "The remaining notes are on the crystal's structure and ground state.", "Nearly all the compounds of Po from which the hull is built are copies of like elements' compounds, so a missing competing phase is likelier than usual.", "The ground state leaves out spin–orbit coupling, which may narrow or close its gap.", "Without spin–orbit coupling, the gap in r²SCAN of a compound of Pb, Bi or Po can be far wider than the real one, as it is in PbTe and Bi₂Te₃.", "r²SCAN can choose the wrong magnetic order, or give one to a crystal that really has none."], "caution": "Some of these results are doubtful; see the notes after them.", "values": {"sites": {"Li1": {"Vzz_1e21_V_per_m2": 0.048, "asymmetry": 0.25, "Vzz_axis": "at 78° to its shortest bond (to O)", "isotope": "7Li", "quadrupole_coupling_size_MHz": 0.047, "highest_NQR_line_MHz": 0.024}, "Li2": {"Vzz_1e21_V_per_m2": -0.083, "asymmetry": 0.74, "Vzz_axis": "at 35° to its shortest bond (to O)", "isotope": "7Li", "quadrupole_coupling_size_MHz": 0.08, "highest_NQR_line_MHz": 0.044}, "Li3": {"Vzz_1e21_V_per_m2": -0.25, "asymmetry": 0.52, "Vzz_axis": "at 20° to its shortest bond (to O)", "isotope": "7Li", "quadrupole_coupling_size_MHz": 0.242, "highest_NQR_line_MHz": 0.126}, "Li4": {"Vzz_1e21_V_per_m2": -0.166, "asymmetry": 0.8, "Vzz_axis": "at 24° to its shortest bond (to O)", "isotope": "7Li", "quadrupole_coupling_size_MHz": 0.161, "highest_NQR_line_MHz": 0.089}, "Fe": {"Vzz_1e21_V_per_m2": -1.88, "asymmetry": 0.33}, "Po1": {"Vzz_1e21_V_per_m2": -18.9, "asymmetry": 0.19}, "Po2": {"Vzz_1e21_V_per_m2": -7.8, "asymmetry": 0.26}, "Po3": {"Vzz_1e21_V_per_m2": -14.1, "asymmetry": 0.63}, "O1": {"Vzz_1e21_V_per_m2": 12.3, "asymmetry": 0.43, "isotope": "17O", "quadrupole_coupling_size_MHz": 7.63, "highest_NQR_line_MHz": 2.21}, "O2": {"Vzz_1e21_V_per_m2": 9.99, "asymmetry": 0.44, "isotope": "17O", "quadrupole_coupling_size_MHz": 6.19, "highest_NQR_line_MHz": 1.79}, "O3": {"Vzz_1e21_V_per_m2": 11.1, "asymmetry": 0.84, "isotope": "17O", "quadrupole_coupling_size_MHz": 6.85, "highest_NQR_line_MHz": 1.86}, "O4": {"Vzz_1e21_V_per_m2": 14.4, "asymmetry": 0.35, "isotope": "17O", "quadrupole_coupling_size_MHz": 8.91, "highest_NQR_line_MHz": 2.61}, "O5": {"Vzz_1e21_V_per_m2": 11.8, "asymmetry": 0.82, "isotope": "17O", "quadrupole_coupling_size_MHz": 7.29, "highest_NQR_line_MHz": 1.99}, "O6": {"Vzz_1e21_V_per_m2": 11.5, "asymmetry": 0.94, "isotope": "17O", "quadrupole_coupling_size_MHz": 7.11, "highest_NQR_line_MHz": 1.9}}}, "structure": {"cell": {"a": 5.035, "b": 8.867, "c": 5.319, "beta": 92.14}, "sites": [["Li", "1a", 0, 0, 0], ["Li", "1b", 0, 0.4106, 0.5], ["Li", "1c", 0.5, 0.8484, 0], ["Li", "1d", 0.5, 0.5273, 0.5], ["Fe", "1a", 0, 0.606, 0], ["Po", "1b", 0, 0.7802, 0.5], ["Po", "1c", 0.5, 0.3163, 0], ["Po", "1d", 0.5, 0.1005, 0.5], ["O", "2e", 0.2033, 0.7836, 0.1818], ["O", "2e", 0.2067, 0.6135, 0.6854], ["O", "2e", 0.2405, 0.9426, 0.6795], ["O", "2e", 0.2533, 0.4631, 0.164], ["O", "2e", 0.2844, 0.2849, 0.6663], ["O", "2e", 0.2813, 0.1357, 0.1572]], "relaxed_in": "r²SCAN", "starting_structure": "a guess, made by putting other elements into another crystal's structure, with its cell estimated from like compounds, by learned potentials and a fit to DFT's volumes"}, "ground_state": {"method": "r²SCAN", "program": "dft", "energy_above_hull_meV_per_atom": 122, "magnetic_order": "antiferromagnetic"}, "notes_on_the_results": {"notes": ["Where the asymmetry is near 1, Vzz's sign and axis say little.", "The remaining notes are on the crystal's structure and ground state.", "Another structure of this formula, one built by analogy with a form of Li₄FeTe₃O₁₂, in space group P1, lies 13 meV per atom below the crystal.", "A further run with spin–orbit coupling ended with markedly other moments than the ground state's, which may or may not be the coupling's doing."]}, "run_times": {"this_property": ["r²SCAN single point with electric field gradients (40 atoms, 200 k-points, spin-polarised): 3.2 min on 16 vCPUs (Intel Xeon)."]}}